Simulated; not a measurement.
{"property": "XPS core-level shifts at a defect", "host": "α-Al₂O₃", "formula": "Al2O3", "space_group": "R-3c", "defect": "C on a site of O next to F on a site of O", "symbol": "C_O–F_O(-3)", "charge": -3, "series": ["Core-level shifts of C in α-Al₂O₃", "Core-level shifts of F in α-Al₂O₃", "Core-level shifts of the host's atoms around a guest on a site of O next to F on a site of O in α-Al₂O₃"], "method": "Every value is calculated by DFT, and not measured, in the plane-wave PAW program VASP 6.6.1. The cell has 190 sites, on a lattice from r²SCAN in our DFT code, with one mean-value k-point, a cutoff of 410 eV and the PAW files Al_GW, C, F and O. The start is the lowest state of this charge in an earlier search of many sites, shapes and spins, in r²SCAN and HSE06. Its relaxation is in the meta-GGA r²SCAN, as a closed shell. That state's bonds, charges and core levels are used to choose at most three atoms, within 5.5 Å of the defect. On that structure, r²SCAN, the screened hybrid HSE06 and the GGA PBEsol give each one's binding energy as the difference of two total energies (ΔSCF), without and with a whole core hole. Its electron leaves the cell, the valence electrons relax, and the atoms and the other core electrons are held. The hole has no spin, and there is no spin–orbit coupling. Such an energy holds a constant of the PAW file, so only its shift is given, from a reference in the same supercell. Our own code aligns each cell with the perfect one by its far atoms' core levels, and takes out the potential of a charged defect's images, as Kumagai and Oba's point charges (Phys. Rev. B 89, 195205) in the crystal's calculated static permittivity. Bader charges are from critic2, with the smooth valence density summed in the whole density's basins, so they can differ from all-electron ones. The warm-ups start from neutral atoms' density, which in a charged cell draws a harmless warning from VASP's mixer (BRMIX).", "definitions": "A positive shift is to a higher binding energy. It's that between two peaks of one sample, with one Fermi level, in the limit of few defects. A defect that moves the Fermi level also moves all the peaks together, which isn't counted. A charged defect's own potential is counted, with no screening by free carriers or by a nearby defect of the other sign. The initial-state part is from the Kohn–Sham core level in the ground state, and the screening part is the rest, which is negative where the electrons screen the hole better than at the reference. The final state is the one that an SCF with a closed shell reached, and there are no satellites, widths or intensities. Few atoms lie beside a dilute defect, so a shift doesn't show that its peak could be seen. A small v is a vacancy.", "lab_check": "This method missed its lab check, whose mark was a mean miss of 25%. On 36 shifts of a host's atom with one or two known bonds changed, r²SCAN's mean miss was 0.63 eV, or 56% of the measured shifts' mean size (59% in HSE06 and 52% in PBEsol). Of the 34 that were measured at 0.3 eV or more, it gave 33 the right sign and 1 almost no shift, but it gave the smaller shift of Si–H in silicon the wrong sign. All are lines of O, C, Si, Ge or As, so no metal's line was checked, and none was measured at a lone defect in a bulk crystal. They are of the same bond at a surface, at an interface or in a film, where its strain, screening and charge differ. Our shift was too large in 13 of the 14 where our defect was charged (mostly O–H), and too small in 15 of the 22 where it was neutral. On 6 shifts between two forms of a guest, mostly in heavily doped or implanted samples, r²SCAN's mean miss was 2.55 eV (89%), with every sign right. Most of that miss is from two shifts in SiO₂ between forms of opposite charge, which it made about 2.5 times too large.", "known_error": "In our tests in r²SCAN, a cell about twice as large moved 35 shifts at 16 charged defects by a mean 0.02 eV (1.5% of their mean size) and at most 0.08, and 12 shifts at 6 neutral ones by a mean 0.04 eV (6%) and at most 0.15, at a deep defect in silicon. A cutoff of 600 eV with harder PAW files for the light elements moved 20 shifts by a mean 0.01 eV (0.7%). Like atoms' core levels in the perfect cells differ by up to 0.04 eV, and mostly by under 0.01, so a shift of under 0.1 eV means little. Searching 61 defects again, with three times the random moves, found a lower state at 7 of their 183 stable charges (4%).", "notes": ["In r²SCAN 0.92 electrons lie in Bader basins with no nucleus, in the vacancy or in bonds, and no atom's charge counts them.", "In our tests on a few gas molecules, the frozen core of this PAW file for Al put two Al 2p shifts a mean 0.15 eV (12%) off all-electron ΔSCF's in PySCF."], "lines": [{"line": "C 1s", "atom": "C1", "which": "the defect's own C", "neighbours_in_r²SCAN": "5 Al at 1.89 to 2.07 Å", "Bader_charge_in_r²SCAN_e": -2.93, "against": "the line of C_Al(+1) in the same crystal", "note": "With the hole in the reference the lowest empty level lies only 0.16 eV in r²SCAN and 0.14 eV in PBEsol above the highest filled one, at this k-point. So some charge may have fallen towards that hole, or another final state may lie close by, and this shift is less sure.", "shift_eV": {"r²SCAN": -13.15, "HSE06": -13.41, "PBEsol": -12.23}, "agreement_between_methods": "The three methods agree on the sign. They span 1.18 eV, or 9% of their mean size.", "parts_in_r²SCAN_eV": {"initial_state": -12.39, "screening": -0.76}, "alignment_and_images_included_in_r²SCAN_eV": -1.26, "reference_sites_in_r²SCAN": [{"neighbours": "3 O at 1.30 Å", "Bader_charge_e": 2.31}]}, {"line": "F 1s", "atom": "F3", "which": "the defect's own F", "neighbours_in_r²SCAN": "2 Al at 1.78 to 1.89 Å and 2 O at 2.26 to 2.28 Å", "Bader_charge_in_r²SCAN_e": -0.97, "against": "the line of F_O(+1) in the same crystal", "shift_eV": {"r²SCAN": -4.32, "HSE06": -4.29, "PBEsol": -4.11}, "agreement_between_methods": "The three methods agree on the sign. They span 0.21 eV, or 5% of their mean size.", "parts_in_r²SCAN_eV": {"initial_state": -4.14, "screening": -0.18}, "alignment_and_images_included_in_r²SCAN_eV": -1.32, "reference_sites_in_r²SCAN": [{"neighbours": "4 Al at 1.94 to 2.18 Å", "Bader_charge_e": -0.94}]}, {"line": "Al 2p", "atom": "Al2", "which": "part of the defect itself, on no site of Al's own or sharing one", "neighbours_in_r²SCAN": "1 F at 1.89 Å, 2 O at 1.89 to 1.96 Å and 1 C at 2.07 Å", "Bader_charge_in_r²SCAN_e": 2.22, "against": "the line of Al in the perfect crystal", "shift_eV": {"r²SCAN": -2.77, "HSE06": -2.68, "PBEsol": -2.56}, "agreement_between_methods": "The three methods agree on the sign. They span 0.21 eV, or 8% of their mean size.", "parts_in_r²SCAN_eV": {"initial_state": -2.07, "screening": -0.7}, "alignment_and_images_included_in_r²SCAN_eV": -0.98, "reference_sites_in_r²SCAN": [{"neighbours": "6 O at 1.86 to 1.97 Å", "Bader_charge_e": 2.51}]}], "structure_in_r²SCAN": {"shape": "One C lies on a 4-fold site of O, with 5 Al at 1.89 to 2.07 Å. One Al lies between the sites, with 1 F at 1.89 Å, 2 O at 1.89 to 1.96 Å and 1 C at 2.07 Å. One F lies between the sites, with 2 Al at 1.78 to 1.89 Å and 2 O at 2.26 to 2.28 Å. A 6-fold site of Al is empty, 3.20 Å from the C, 1.25 Å from the Al and 2.05 Å from the F. A 4-fold site of O is empty, 2.49 Å from the C, 1.29 Å from the Al and 1.17 Å from the F. The two empty sites are 1.86 Å apart.", "largest_force_eV_per_Å": 0.03, "triplet_above_the_closed_shell_at_this_structure_and_k_point_eV": 3.22, "nearest_and_most_shifted_atoms": {"columns": "atom, x, y and z (Å from the defect's middle), Bader charge (e), and initial-state shift (eV; Al 2p, C 1s, F 1s and O 1s) from its own site in the perfect crystal, or for one of the defect's own atoms from its reference", "rows": ["C1 0.682 -0.453 1.807 -2.93 -12.39", "Al2 -0.562 -0.308 0.163 +2.22 -2.07", "F3 0.828 0.543 -0.796 -0.97 -4.14", "Al4 1.811 0.643 0.684 +2.47 -1.87", "O5 0.087 -2.043 -0.233 -1.69 -1.32", "Al6 -0.938 2.018 -1.381 +2.44 -1.32", "Al7 -0.855 -0.629 2.890 +2.46 -1.80", "O8 -2.460 -0.745 -0.042 -1.70 -1.03", "Al9 1.560 -2.026 1.172 +2.45 -1.98", "Al10 -0.798 2.069 1.190 +2.30 -1.84", "Al11 1.432 0.734 3.234 +2.47 -1.52", "O12 -1.578 0.695 -2.416 -1.66 -1.98", "O13 -1.611 -1.973 -2.458 -1.65 -2.13", "O14 0.768 -0.786 -2.617 -1.64 -2.50", "O15 2.489 -0.882 -0.171 -1.68 -1.73", "O16 0.804 2.268 -2.360 -1.67 -1.25"]}, "references": {"C_Al(+1)": "One C lies 0.86 Å from a 6-fold site of Al, with 3 O at 1.30 Å.", "F_O(+1)": "One F lies on a 4-fold site of O, with 4 Al at 1.94 to 2.18 Å."}, "primitive_cell_Å": ["-4.7596 0.0000 0.0000", "2.3798 -4.1219 0.0000", "-2.3798 1.3740 4.3321"], "supercell_matrix": [[-2, -3, -1], [0, 2, -1], [3, 0, -1]], "nearest_image_Å": 12.7}, "run_times": ["r²SCAN relaxation in VASP, with core levels and a triplet's single point, 3 runs (190 atoms): 535 to 706 s each on 16 vCPUs (AMD EPYC).", "r²SCAN relaxation of the perfect cell in VASP, with core levels and Bader charges (190 atoms): 284 s on 16 vCPUs (AMD EPYC).", "r²SCAN single point in VASP, and its Bader charges in critic2, 4 runs (190 atoms): 224 to 228 s each on 16 vCPUs (AMD EPYC).", "r²SCAN single points without a core hole and with each, in VASP, from a semilocal warm-up, 5 runs (190 atoms): 305 to 748 s each on 16 vCPUs (AMD EPYC).", "HSE06 single point without a core hole, in VASP, from a semilocal warm-up, 4 runs (190 atoms): 828 to 1,161 s each on 16 vCPUs (AMD EPYC, Intel Xeon).", "HSE06 single point with a core hole, in VASP, from a semilocal warm-up, 7 runs (190 atoms): 896 to 2,353 s each on 16 vCPUs (AMD EPYC, Intel Xeon).", "PBEsol single points without a core hole and with each, in VASP, from a semilocal warm-up, 5 runs (190 atoms): 150 to 530 s each on 16 vCPUs (AMD EPYC).", "PBEsol single point without a core hole, in VASP, from a semilocal warm-up (190 atoms): 63 s on 16 vCPUs (Intel Xeon)."]}